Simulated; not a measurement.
{"formula": "Ge(SH)2S", "space_group": "Imm2", "property": "band gap", "method": {"name": "HSE06, without phonons or spin–orbit coupling, but for the values that name the coupling", "program": "dft", "known_error": "In our tests on 150 semiconductors to which it gave 1 to 4 eV, HSE06 missed the measured gap by 0.3 eV on average, and was up to about 1 eV too narrow in ionic ones."}, "notes": ["HSE06's band edges were sought on its k-mesh, at points where the ground state's bands lie at or near their edges, and where its own levels pointed to a narrower gap. So a place that symmetry doesn't fix is usually taken from those bands, and is only rough.", "Coordinates of k are in the reciprocal axes of the conventional cell."], "values": {"band_gap_eV": 2.32, "gap_type": "indirect", "valence_top_at": "zone-boundary point k = (0, 1, 0)", "conduction_bottom_at": "near k = (0, 1, 0.35)", "least_direct_gap_eV": 2.42, "least_direct_gap_at": "near k = (0, 1, 0.27)", "band_gap_with_spin_orbit_eV": 2.32}, "structure": {"cell": {"a": 3.546, "b": 10.941, "c": 5.658}, "sites": [["Ge", "2a", 0, 0, 0], ["H", "4d", 0, 0.2399, 0.0592], ["S", "2b", 0, 0.5, 0.2498], ["S", "4d", 0, 0.1588, 0.2393]], "relaxed_in": "r²SCAN+rVV10", "starting_structure": "a calculated one from the Alexandria database"}, "ground_state": {"method": "r²SCAN+rVV10", "program": "dft", "energy_above_hull_meV_per_atom": 24, "band_gap_eV": 1.52, "magnetic_order": "none"}, "notes_on_the_results": {"notes": ["Spin–orbit coupling doesn't change the gap in r²SCAN on this structure, and so is taken not to change HSE06's."]}, "run_times": {"this_property": ["HSE06 single point with band energies (6 atoms, 135 k-points, bands at 4 k-points): 15 s on 16 vCPUs (Intel Xeon).", "r²SCAN single point, 2 runs (6 atoms): 5 s (96 k-points) and 12 s (432 k-points) on 4 vCPUs (Intel Xeon).", "r²SCAN single point with band energies, 3 runs (6 atoms, 96 k-points): from 7 s (bands at 11 k-points) to 19 s (bands at 35 k-points) on 4 vCPUs (Intel Xeon), summing to 35 s.", "r²SCAN+SOC single point with band energies (6 atoms, 96 k-points, with a search for the band edges over many further k-points): 13 s on 16 vCPUs (Intel Xeon).", "Together these used 11 vCPU-minutes.", "Of these, the runs added for a study of the band edges with spin–orbit coupling (methods run: r²SCAN, r²SCAN+SOC) used 6.9 vCPU-minutes.", "A calculation may also rest on runs that weren't added for it."]}}